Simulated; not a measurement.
{"series": "dissociative adsorption, as the reaction changes (crystal: Si; face: (001)-2×1; cover of the other sites: none; top layers: with its top layer of Ge; at whichever two nearby dimer atoms give the lowest path (bare Ge and bare Ge))", "what_changes": "the reaction", "about": "These values are gathered from the members' own records, and the series may have further members that aren't given here. A pair of members is compared in the methods that have both. The methods disagree on it if two put it in opposite orders, each by more than any stated margin, and it's otherwise too close to tell if one is within that margin. Signs are counted likewise. A percentage is null where the mean size is within the margin. Agreement between methods doesn't show that they're right.", "quantities": [{"quantity": "the barrier from the lowest earlier minimum on the surface to the saddle, in eV", "methods_and_checks": ["Plane-wave PAW DFT on slabs in the DFT code, with no zero-point terms. A learned potential proposed the structures, r²SCAN+rVV10 converged them, and any other method is a single point on those. This sort of step missed our check against measurements. Against 3 measured activation energies of hydrides' and HCl's sticking on Si(001) and Ge(001), with zero-point terms added and the lowest of our mechanisms for each, r²SCAN+rVV10 was off by 0.33 eV on average (98% of their mean size), and too low in each. On the same structures the error was 0.26 eV (77%) in HSE06-D3(BJ), 0.21 eV (62%) in rev-vdW-DF2, 0.19 eV (57%) in RPBE. An apparent activation energy of sticking is only a rough measure of the saddle's energy from the gas. RPBE has no dispersion term, so can put a state that dispersion binds, as it does a large adsorbed molecule, far too high. The methods' agreement is therefore also counted without it."], "members": [{"member": "Ge₂H₆(g) → GeH₃* + GeH₃*", "r²SCAN+rVV10": 0.63, "HSE06-D3(BJ)": 0.61, "rev-vdW-DF2": 0.65, "RPBE": 0.84}, {"member": "SiHCl₃(g) → SiHCl₂* + Cl*", "r²SCAN+rVV10": 0.37, "HSE06-D3(BJ)": 0.37, "rev-vdW-DF2": 0.39, "RPBE": 0.51}, {"member": "SiH₂Cl₂(g) → SiH₂Cl* + Cl*", "note": "A path with no barrier was found."}, {"member": "Si₂H₆(g) → SiH₃* + SiH₃*", "note": "Its own record lists a doubt.", "r²SCAN+rVV10": 0.88, "HSE06-D3(BJ)": 0.94, "rev-vdW-DF2": 0.97, "RPBE": 0.89}], "agreement": {"margin": 0.03, "all methods but RPBE": {"on_each_member's_sign": {"agree": 3, "disagree": 0}, "on_each_pair's_order": {"agree": 3, "disagree": 0}}, "all methods": {"on_each_member's_sign": {"agree": 3, "disagree": 0}, "on_each_pair's_order": {"agree": 3, "disagree": 0}}, "HSE06-D3(BJ) against r²SCAN+rVV10": {"on_each_member's_sign": {"agree": 3, "disagree": 0}, "on_each_pair's_order": {"agree": 3, "disagree": 0}, "mean_difference": 0.0133, "mean_absolute_difference_as_percent_of_the_mean_size": 4.3, "mean_absolute_difference_in_changes_between_members_as_percent_of_their_mean_size": 15.7}, "rev-vdW-DF2 against r²SCAN+rVV10": {"on_each_member's_sign": {"agree": 3, "disagree": 0}, "on_each_pair's_order": {"agree": 3, "disagree": 0}, "mean_difference": 0.0433, "mean_absolute_difference_as_percent_of_the_mean_size": 6.9, "mean_absolute_difference_in_changes_between_members_as_percent_of_their_mean_size": 13.7}, "RPBE against r²SCAN+rVV10": {"on_each_member's_sign": {"agree": 3, "disagree": 0}, "on_each_pair's_order": {"agree": 3, "disagree": 0}, "mean_difference": 0.12, "mean_absolute_difference_as_percent_of_the_mean_size": 19.1, "mean_absolute_difference_in_changes_between_members_as_percent_of_their_mean_size": 39.2}}}, {"quantity": "the largest rise on the whole way from the reactants to the products, any desorption included, in eV", "methods_and_checks": ["Plane-wave PAW DFT on slabs in the DFT code, with no zero-point terms. A learned potential proposed the structures, r²SCAN+rVV10 converged them, and any other method is a single point on those. This sort of step missed our check against measurements. Against 3 measured activation energies of hydrides' and HCl's sticking on Si(001) and Ge(001), with zero-point terms added and the lowest of our mechanisms for each, r²SCAN+rVV10 was off by 0.33 eV on average (98% of their mean size), and too low in each. On the same structures the error was 0.26 eV (77%) in HSE06-D3(BJ), 0.21 eV (62%) in rev-vdW-DF2, 0.19 eV (57%) in RPBE. An apparent activation energy of sticking is only a rough measure of the saddle's energy from the gas. RPBE has no dispersion term, so can put a state that dispersion binds, as it does a large adsorbed molecule, far too high. The methods' agreement is therefore also counted without it."], "members": [{"member": "Ge₂H₆(g) → GeH₃* + GeH₃*", "r²SCAN+rVV10": 0.63, "HSE06-D3(BJ)": 0.61, "rev-vdW-DF2": 0.65, "RPBE": 0.99}, {"member": "SiHCl₃(g) → SiHCl₂* + Cl*", "r²SCAN+rVV10": 0.37, "HSE06-D3(BJ)": 0.37, "rev-vdW-DF2": 0.39, "RPBE": 0.67}, {"member": "SiH₂Cl₂(g) → SiH₂Cl* + Cl*", "note": "A path with no barrier was found. The rise from the adsorbed complex is unknown."}, {"member": "Si₂H₆(g) → SiH₃* + SiH₃*", "note": "Its own record lists a doubt.", "r²SCAN+rVV10": 0.88, "HSE06-D3(BJ)": 0.94, "rev-vdW-DF2": 0.97, "RPBE": 1.09}], "agreement": {"margin": 0.03, "all methods but RPBE": {"on_each_member's_sign": {"agree": 3, "disagree": 0}, "on_each_pair's_order": {"agree": 3, "disagree": 0}}, "all methods": {"on_each_member's_sign": {"agree": 3, "disagree": 0}, "on_each_pair's_order": {"agree": 3, "disagree": 0}}, "HSE06-D3(BJ) against r²SCAN+rVV10": {"on_each_member's_sign": {"agree": 3, "disagree": 0}, "on_each_pair's_order": {"agree": 3, "disagree": 0}, "mean_difference": 0.0133, "mean_absolute_difference_as_percent_of_the_mean_size": 4.3, "mean_absolute_difference_in_changes_between_members_as_percent_of_their_mean_size": 15.7}, "rev-vdW-DF2 against r²SCAN+rVV10": {"on_each_member's_sign": {"agree": 3, "disagree": 0}, "on_each_pair's_order": {"agree": 3, "disagree": 0}, "mean_difference": 0.0433, "mean_absolute_difference_as_percent_of_the_mean_size": 6.9, "mean_absolute_difference_in_changes_between_members_as_percent_of_their_mean_size": 13.7}, "RPBE against r²SCAN+rVV10": {"on_each_member's_sign": {"agree": 3, "disagree": 0}, "on_each_pair's_order": {"agree": 3, "disagree": 0}, "mean_difference": 0.29, "mean_absolute_difference_as_percent_of_the_mean_size": 46.3, "mean_absolute_difference_in_changes_between_members_as_percent_of_their_mean_size": 29.4}}}, {"quantity": "the saddle's energy from the gas, in eV", "methods_and_checks": ["Plane-wave PAW DFT on slabs in the DFT code, with no zero-point terms. A learned potential proposed the structures, r²SCAN+rVV10 converged them, and any other method is a single point on those. This sort of step missed our check against measurements. Against 3 measured activation energies of hydrides' and HCl's sticking on Si(001) and Ge(001), with zero-point terms added and the lowest of our mechanisms for each, r²SCAN+rVV10 was off by 0.33 eV on average (98% of their mean size), and too low in each. On the same structures the error was 0.26 eV (77%) in HSE06-D3(BJ), 0.21 eV (62%) in rev-vdW-DF2, 0.19 eV (57%) in RPBE. An apparent activation energy of sticking is only a rough measure of the saddle's energy from the gas. RPBE has no dispersion term, so can put a state that dispersion binds, as it does a large adsorbed molecule, far too high. The methods' agreement is therefore also counted without it."], "members": [{"member": "Ge₂H₆(g) → GeH₃* + GeH₃*", "r²SCAN+rVV10": 0.0, "HSE06-D3(BJ)": -0.2, "rev-vdW-DF2": 0.09, "RPBE": 0.99}, {"member": "SiHCl₃(g) → SiHCl₂* + Cl*", "r²SCAN+rVV10": -0.05, "HSE06-D3(BJ)": -0.19, "rev-vdW-DF2": 0.0, "RPBE": 0.67}, {"member": "SiH₂Cl₂(g) → SiH₂Cl* + Cl*", "note": "A path with no barrier was found."}, {"member": "Si₂H₆(g) → SiH₃* + SiH₃*", "note": "Its own record lists a doubt.", "r²SCAN+rVV10": 0.32, "HSE06-D3(BJ)": 0.19, "rev-vdW-DF2": 0.46, "RPBE": 1.09}], "agreement": {"margin": 0.03, "all methods but RPBE": {"on_each_member's_sign": {"agree": 1, "disagree": 1, "too_close_to_tell": 1}, "on_each_pair's_order": {"agree": 2, "disagree": 0, "too_close_to_tell": 1}}, "all methods": {"on_each_member's_sign": {"agree": 1, "disagree": 2}, "on_each_pair's_order": {"agree": 2, "disagree": 0, "too_close_to_tell": 1}}, "HSE06-D3(BJ) against r²SCAN+rVV10": {"on_each_member's_sign": {"agree": 2, "disagree": 0, "too_close_to_tell": 1}, "on_each_pair's_order": {"agree": 2, "disagree": 0, "too_close_to_tell": 1}, "mean_difference": -0.157, "mean_absolute_difference_as_percent_of_the_mean_size": 127.0, "mean_absolute_difference_in_changes_between_members_as_percent_of_their_mean_size": 18.9}, "rev-vdW-DF2 against r²SCAN+rVV10": {"on_each_member's_sign": {"agree": 1, "disagree": 0, "too_close_to_tell": 2}, "on_each_pair's_order": {"agree": 3, "disagree": 0}, "mean_difference": 0.0933, "mean_absolute_difference_as_percent_of_the_mean_size": 75.7, "mean_absolute_difference_in_changes_between_members_as_percent_of_their_mean_size": 24.3}, "RPBE against r²SCAN+rVV10": {"on_each_member's_sign": {"agree": 1, "disagree": 1, "too_close_to_tell": 1}, "on_each_pair's_order": {"agree": 3, "disagree": 0}, "mean_difference": 0.827, "mean_absolute_difference_as_percent_of_the_mean_size": 670.3, "mean_absolute_difference_in_changes_between_members_as_percent_of_their_mean_size": 73.0}}}, {"quantity": "the adsorption energy, in eV", "methods_and_checks": ["Plane-wave PAW DFT on slabs in the DFT code, with no zero-point terms. A learned potential proposed the structures, r²SCAN+rVV10 converged them, and any other method is a single point on those. This sort of step missed our check against measurements. Against 3 measured activation energies of hydrides' and HCl's sticking on Si(001) and Ge(001), with zero-point terms added and the lowest of our mechanisms for each, r²SCAN+rVV10 was off by 0.33 eV on average (98% of their mean size), and too low in each. On the same structures the error was 0.26 eV (77%) in HSE06-D3(BJ), 0.21 eV (62%) in rev-vdW-DF2, 0.19 eV (57%) in RPBE. An apparent activation energy of sticking is only a rough measure of the saddle's energy from the gas. RPBE has no dispersion term, so can put a state that dispersion binds, as it does a large adsorbed molecule, far too high. The methods' agreement is therefore also counted without it."], "members": [{"member": "Ge₂H₆(g) → GeH₃* + GeH₃*", "r²SCAN+rVV10": -0.63, "HSE06-D3(BJ)": -0.81, "rev-vdW-DF2": -0.56, "RPBE": 0.15}, {"member": "SiHCl₃(g) → SiHCl₂* + Cl*", "r²SCAN+rVV10": -0.42, "HSE06-D3(BJ)": -0.55, "rev-vdW-DF2": -0.39, "RPBE": 0.15}, {"member": "SiH₂Cl₂(g) → SiH₂Cl* + Cl*", "r²SCAN+rVV10": -0.47, "HSE06-D3(BJ)": -0.62, "rev-vdW-DF2": -0.45, "RPBE": 0.16}, {"member": "Si₂H₆(g) → SiH₃* + SiH₃*", "note": "Its own record lists a doubt.", "r²SCAN+rVV10": -0.57, "HSE06-D3(BJ)": -0.75, "rev-vdW-DF2": -0.51, "RPBE": 0.2}], "agreement": {"margin": 0.03, "all methods but RPBE": {"on_each_member's_sign": {"agree": 4, "disagree": 0}, "on_each_pair's_order": {"agree": 6, "disagree": 0}}, "all methods": {"on_each_member's_sign": {"agree": 0, "disagree": 4}, "on_each_pair's_order": {"agree": 1, "disagree": 2, "too_close_to_tell": 3}}, "HSE06-D3(BJ) against r²SCAN+rVV10": {"on_each_member's_sign": {"agree": 4, "disagree": 0}, "on_each_pair's_order": {"agree": 6, "disagree": 0}, "mean_difference": -0.16, "mean_absolute_difference_as_percent_of_the_mean_size": 30.6, "mean_absolute_difference_in_changes_between_members_as_percent_of_their_mean_size": 24.7}, "rev-vdW-DF2 against r²SCAN+rVV10": {"on_each_member's_sign": {"agree": 4, "disagree": 0}, "on_each_pair's_order": {"agree": 6, "disagree": 0}, "mean_difference": 0.045, "mean_absolute_difference_as_percent_of_the_mean_size": 8.6, "mean_absolute_difference_in_changes_between_members_as_percent_of_their_mean_size": 24.7}, "RPBE against r²SCAN+rVV10": {"on_each_member's_sign": {"agree": 0, "disagree": 4}, "on_each_pair's_order": {"agree": 1, "disagree": 2, "too_close_to_tell": 3}, "mean_difference": 0.688, "mean_absolute_difference_as_percent_of_the_mean_size": 131.6, "mean_absolute_difference_in_changes_between_members_as_percent_of_their_mean_size": 105.5}}}, {"quantity": "the reaction energy, in eV", "methods_and_checks": ["Plane-wave PAW DFT on slabs in the DFT code, with no zero-point terms. A learned potential proposed the structures, r²SCAN+rVV10 converged them, and any other method is a single point on those. This sort of step missed our check against measurements. Against 3 measured activation energies of hydrides' and HCl's sticking on Si(001) and Ge(001), with zero-point terms added and the lowest of our mechanisms for each, r²SCAN+rVV10 was off by 0.33 eV on average (98% of their mean size), and too low in each. On the same structures the error was 0.26 eV (77%) in HSE06-D3(BJ), 0.21 eV (62%) in rev-vdW-DF2, 0.19 eV (57%) in RPBE. An apparent activation energy of sticking is only a rough measure of the saddle's energy from the gas. RPBE has no dispersion term, so can put a state that dispersion binds, as it does a large adsorbed molecule, far too high. The methods' agreement is therefore also counted without it."], "members": [{"member": "Ge₂H₆(g) → GeH₃* + GeH₃*", "r²SCAN+rVV10": -2.01, "HSE06-D3(BJ)": -2.21, "rev-vdW-DF2": -1.72, "RPBE": -1.09}, {"member": "SiHCl₃(g) → SiHCl₂* + Cl*", "r²SCAN+rVV10": -1.66, "HSE06-D3(BJ)": -1.9, "rev-vdW-DF2": -1.47, "RPBE": -0.68}, {"member": "SiH₂Cl₂(g) → SiH₂Cl* + Cl*", "r²SCAN+rVV10": -1.57, "HSE06-D3(BJ)": -1.76, "rev-vdW-DF2": -1.36, "RPBE": -0.71}, {"member": "Si₂H₆(g) → SiH₃* + SiH₃*", "note": "Its own record lists a doubt.", "r²SCAN+rVV10": -2.01, "HSE06-D3(BJ)": -2.18, "rev-vdW-DF2": -1.72, "RPBE": -1.09}], "agreement": {"margin": 0.03, "all methods but RPBE": {"on_each_member's_sign": {"agree": 4, "disagree": 0}, "on_each_pair's_order": {"agree": 5, "disagree": 0, "too_close_to_tell": 1}}, "all methods": {"on_each_member's_sign": {"agree": 4, "disagree": 0}, "on_each_pair's_order": {"agree": 4, "disagree": 0, "too_close_to_tell": 2}}, "HSE06-D3(BJ) against r²SCAN+rVV10": {"on_each_member's_sign": {"agree": 4, "disagree": 0}, "on_each_pair's_order": {"agree": 5, "disagree": 0, "too_close_to_tell": 1}, "mean_difference": -0.2, "mean_absolute_difference_as_percent_of_the_mean_size": 11.0, "mean_absolute_difference_in_changes_between_members_as_percent_of_their_mean_size": 13.2}, "rev-vdW-DF2 against r²SCAN+rVV10": {"on_each_member's_sign": {"agree": 4, "disagree": 0}, "on_each_pair's_order": {"agree": 5, "disagree": 0, "too_close_to_tell": 1}, "mean_difference": 0.245, "mean_absolute_difference_as_percent_of_the_mean_size": 13.5, "mean_absolute_difference_in_changes_between_members_as_percent_of_their_mean_size": 22.8}, "RPBE against r²SCAN+rVV10": {"on_each_member's_sign": {"agree": 4, "disagree": 0}, "on_each_pair's_order": {"agree": 4, "disagree": 0, "too_close_to_tell": 2}, "mean_difference": 0.92, "mean_absolute_difference_as_percent_of_the_mean_size": 50.8, "mean_absolute_difference_in_changes_between_members_as_percent_of_their_mean_size": 21.6}}}]}